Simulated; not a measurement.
{"formula": "ScHfCo2", "space_group": "P4/mmm", "property": "magnetocrystalline anisotropy and orbital moments", "method": {"name": "r²SCAN with spin–orbit coupling, in the projected form, by second variation, summed by tetrahedra, without the spins' canting", "program": "dft", "known_error": "On 20 ferromagnetic metals in our tests, given their measured structures and orders, it had the measured easy direction for 16 and the anisotropy constant within a factor of two for 10, but another order can reverse its sign. r²SCAN has no unique form for spins that can tilt. On 60 random magnets with small cells, in the DFT code but with smearing, older PAW data and coarser k-meshes, the spin–orbit part in its multicollinear form, which we trust less, differed from the projected form's by a median of 21%, and had the other sign for 6."}, "notes": ["The anisotropy field is 2K/M, the magnetic hardness is √(K/μ₀M²), and the bound on the energy product is for a coercivity as large as that field.", "With so heavy an element, second variation can be a third off a self-consistent result.", "The anisotropy is for 0 K, and includes the dipolar energy. We haven't tested the orbital moments against measurements.", "The remaining notes are on the crystal's structure and ground state.", "r²SCAN can give a metal moments that are too large, or that the real one lacks, and can choose the wrong order."], "structure": {"cell": {"a": 4.46, "c": 3.143}, "sites": [["Sc", "1a", 0, 0, 0], ["Hf", "1c", 0.5, 0.5, 0], ["Co", "2e", 0, 0.5, 0.5]], "relaxed_in": "r²SCAN", "starting_structure": "a calculated one from the Open Quantum Materials Database"}, "values": {"anisotropy_constant_MJ_per_m3": 0.57, "anisotropy_energy_meV_per_magnetic_atom": 0.11, "easy_axis": "c", "direction_is_clear_of_the_k_point_error": true, "anisotropy_field_T": 6.6, "magnetic_hardness_parameter": 3.9, "bound_on_the_energy_product_kJ_per_m3": 9, "spin_magnetisation_T": 0.22, "orbital_moments_μB": {"spins along c": {"Sc": -0.015, "Hf": -0.012, "Co": 0.05}, "spins along a": {"Sc": -0.009, "Hf": -0.02, "Co": 0.05}}}, "ground_state": {"method": "r²SCAN", "program": "dft", "energy_above_hull_meV_per_atom": 0, "magnetic_order": "ferromagnetic"}, "notes_on_the_results": {"notes": ["Spin–orbit coupling is added to the collinear state by second variation. In r²SCAN the spin moments within atomic spheres are Sc −0.29, Hf −0.27, Co 1.25 μB.", "The easy axis is c. Spins at right angles to it, along a, cost 0.111 meV per magnetic atom more, so K = 0.57 MJ/m³, to within about 0.16 from the k-points and how they are summed.", "In meV per magnetic atom, the energy along a less that along c is made of +0.110 from spin–orbit coupling in second variation with smearing, +0.001 from removing the smearing and +0.000 from the dipolar fields between the atoms (without a sample's shape). Half the change in each element's spin–orbit energy is Sc −0.008, Hf +0.052, Co +0.022. That splits what two elements cause together equally between them, and would add up to the first part if second order were exact. Here the shares add up to +0.066, which is far from it, so they are at best a rough guide to which element causes the anisotropy.", "Orbital moments are means over a site's atoms, projected on orthogonalised (Löwdin) atomic orbitals, in second variation, and positive where parallel to the atom's spin.", "The dipolar part is summed over the spin density of the run without spin–orbit coupling. It leaves out each atom's field on itself, taking an atom to be all the points that lie nearest to it.", "In its projected form, r²SCAN sees the spin density only along the direction that is being tested, so a tilt of the spins away from that direction has no exchange field. Symmetry lets the spins cant when they lie along some of these directions. The projected form leaves out the energy of that canting, which can exceed the whole anisotropy, and reverse its sign.", "The finest k-mesh has 18,522 points. The directions' energies are summed on it by tetrahedra, which have no smearing but converge more slowly with the k-mesh. The density, the spin and orbital moments and the elements' shares have a Gaussian smearing of 0.1 eV. The PAW data and the cutoff, of 561 eV, are the defaults of the DFT code."]}, "run_times": {"this_property": ["r²SCAN single point (4 atoms, 686 k-points, spin-polarised): 8 s on 4 vCPUs (AMD EPYC).", "NumPy and SciPy, dipolar sum over the spin density: 1 s on 4 vCPUs (AMD EPYC).", "r²SCAN single point with force-theorem magnetic anisotropy, continued from the converged state, 2 runs (4 atoms, 686 k-points, spin-polarised): 67 s (5,488-point k-mesh for the non-self-consistent bands) and 2.1 min (18,522-point k-mesh for the non-self-consistent bands) on 4 vCPUs (AMD EPYC).", "Together these used 14 vCPU-minutes."]}}